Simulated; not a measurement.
{"formula": "Sc3MgAl2", "space_group": "P4/mmm", "property": "orbital make-up of the electronic states", "method": {"name": "r²SCAN, with Löwdin's projections of the states", "program": "our DFT code", "known_error": "In our tests on 61 crystals, our DFT code and VASP agreed within 0.05 eV on a centre and 1 point on a share nine times in ten, but another choice of orbitals often changes a share by 10 to 60% of itself, and typically moves a centre by 0.1 eV, or by 0.3 for an early metal's d and 0.7 for a metal's p."}, "notes": ["Our DFT code projects the states on free atoms' orbitals, made orthogonal by Löwdin's method, and our own script averages over energy, so counts and shares are approximate.", "A shell's centre is the mean energy of the middle 80% of its filled states, over all its element's atoms, and its marks are the means around their 10% and 90% points. Its count includes its share of the bonds, so a formally empty shell has one too.", "Energies are from the Fermi level, and states are counted down to −17 eV. A shell may have gaps between its marks, so its centre is a mean and needn't be a level. Weight in a distant band can pull a mark far out, and the centre too.", "Densities of states are of both spins, and are converged to about 5%, except beside narrow peaks and in dips. Those at the Fermi level are averaged over about 0.1 eV, so beside a steep edge they take in its tail.", "The rest of the states lies in shells that aren't named, such as most elements' outer s, or in no orbital, as between the atoms. Most metals' empty p shells aren't projected on, so their neighbours' counts and shares take in part of that weight.", "The d shell of Sc is wide enough to take in part of the neighbours' states, so its weight in the filled states and at the Fermi level can be too high."], "structure": {"cell": {"a": 3.43, "c": 10.423}, "sites": [["Sc", "1a", 0, 0, 0], ["Sc", "2g", 0, 0, 0.3198], ["Mg", "1d", 0.5, 0.5, 0.5], ["Al", "2h", 0.5, 0.5, 0.1618]], "relaxed_in": "r²SCAN", "starting_structure": "a calculated one from the Alexandria database"}, "values": {"filled_shells": {"Sc 3d": {"electrons_per_atom": 2.0, "centre_eV": -1.48, "lower_mark_eV": -4.1, "upper_mark_eV": -0.2}, "Al 3p": {"electrons_per_atom": 2.5, "centre_eV": -2.49, "lower_mark_eV": -5.4, "upper_mark_eV": -0.8}}, "states_at_the_fermi_level_per_eV_per_atom": 0.59, "mean_states_per_eV_per_atom_in_ranges_from_the_fermi_level": {"−1.5 to 0 eV": 0.63, "−0.3 to 0 eV": 0.56, "0 to 0.3 eV": 0.57, "0 to 1.5 eV": 1.02}, "shares_at_the_fermi_level_percent": {"Sc 3d": 75, "Al 3p": 10, "the rest": 15}, "states_at_the_fermi_level_per_eV_per_atom_of_its_element": {"Sc 3d": 0.88, "Al 3p": 0.18}}, "ground_state": {"method": "r²SCAN", "program": "our DFT code", "energy_above_hull_meV_per_atom": 30, "magnetic_order": "none"}, "notes_on_the_results": {"notes": ["Within 1.5 eV of the Fermi level the density of states, per eV and atom and averaged over about 0.1 eV, is highest (1.47) at +1.45 eV. Within 1.5 eV of the Fermi level it is lowest (0.50) at the lower end of that range.", "The remaining notes are on the crystal's structure and ground state.", "The crystal lies 30 meV per atom above another structure of this formula, one from our own calculations in space group P-3m1."]}, "run_times": {"this_property": ["Our DFT code, r²SCAN single point with density of states (6 atoms, 400 k-points, 2,527-point k-mesh for the density of states): 26 s on 4 vCPUs (AMD EPYC)."]}}